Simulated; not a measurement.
{"property": "adsorption energy", "adsorbate": "APTES", "adsorbate_name": "(3-aminopropyl)triethoxysilane", "adsorbate_formula": "C9H23NO3Si", "surface": "Mo(110), with half a layer of O in threefold hollows (2×1)", "series": ["Adsorption of APTES on metals with adsorbed O, changing the metal, with its usual cover of O", "Adsorption of APTES on the metals, nitrides and oxides that meet in selective deposition, changing the surface"], "definition": "The energy of the slab with one adsorbate, less those of the relaxed clean slab and the free adsorbate, so that a negative one means binding. It has no zero-point, thermal or spin–orbit term.", "method": "Plane-wave PAW DFT, with a dipole correction and Gaussian smearing of 0.2 eV, extrapolated to none. r²SCAN+rVV10 relaxed the slabs at a cutoff of 570 eV with a shifted 2×2 mesh, and their energies are single points with a shifted 3×3 mesh. rev-vdW-DF2 and vdW-DF2 each relaxed the lowest structure and its references again, with no search of its own (so a looser form may be lower in it) and with the slab scaled to its own lattice, at 510 eV (570 for vdW-DF2). The free adsorbate is in a box, at Γ with 0.01 eV of smearing, relaxed from a conformer that the learned potential OrbMol chose. The DFT code's cutoffs are the middle of a smooth edge, and its single points have its search for lower electronic states. The slab's runs have no spin.", "slab": "The slab was cut from the bulk crystal, with 4 atomic layers. The lowest 2 are held at the bulk's places. Its pattern was then repeated in a wider cell. Its cell has 104 Mo and 13 O, and one adsorbate on one side, which is 0.55 per nm².", "search": "The learned potential PET-MAD with D3 and another learned potential proposed poses from 240 starts and 48 further moves. DFT took a few steps in 10 trials, and went on to relax 5. The search was for the whole molecule, and didn't look for its reactions, whose products may lie much lower. Starts were put in contact, so a barrier may lie between the gas and a structure here.", "known_errors": "This sort of face wasn't checked against measurements. On others r²SCAN+rVV10 mostly bound small adsorbates too strongly, with mean errors of 23% for atoms, radicals and CO on bare metals, 31% for other molecules there and 41% on bare conducting compounds. Against the RPA on its own structures, on Cu, Ru, Mo and TiN, r²SCAN+rVV10 bound molecules more strongly by 0.42 eV on average (44%, in 38 cases), and atoms and radicals by 0.45 eV (12%, in 17). rev-vdW-DF2 did so by 21% and 13%. In 70 random cases, two searches that were at least as thorough as this one differed by over 0.05 eV in five (by up to 1.2 eV, or about 50%), and in a sixth only one of them found a minimum with the molecule whole. So a lower structure is missed in a few per cent or more. In 25 cases, 1.3 to 2 times the area moved the energy by 0.02 eV on average (1%), and 0.19 at most. On ten metallic faces two more held layers moved CO's and O's energies by 0.06 eV on average (2%), and by 0.13 at most.", "notes": ["The pattern of O is borrowed from W(110)."], "adsorption_energy_eV": {"r²SCAN+rVV10": -2.24, "rev-vdW-DF2": -2.0, "vdW-DF2": -1.73}, "agreement": "The 3 functionals agree on the sign. They span 0.51 eV, or 23% of r²SCAN+rVV10's value.", "log10_of_the_desorption_rate_per_s": {"about": "Only an estimate, which takes the binding energy for the barrier. Its prefactor of 1e16 per second is assumed, and could be off by two or three powers of ten. Each 0.1 eV of error in the energy is about another, and r²SCAN+rVV10 mostly binds too strongly, so the true rate is probably higher, and may lie outside the range. A reaction may come first.", "150 °C": {"r²SCAN+rVV10": -11, "range_over_the_functionals": [-11, -5]}, "300 °C": {"r²SCAN+rVV10": -4, "range_over_the_functionals": [-4, 1]}}, "in_r²SCAN+rVV10": {"geometry": {"about": "A bond here is a distance within 0.4 Å of the sum of two covalent radii, or 0.3 Å with H.", "binding": "Its N is bonded to 1 Mo of the surface.", "bonds_to_the_surface": {"adsorbate N (which had bonds to 1 C and 2 H) to surface Mo (which had 1 O among its neighbours)": {"ang": [2.29], "bond_index_ICOBI": [0.37]}}, "height_of_its_lowest_N_over_the_outermost_O_ang": 1.2, "its_most_changed_bonds_free_and_adsorbed_ang": {"C–N": [[1.466, 1.492]], "N–H": [[1.014, 1.03], [1.013, 1.019]], "C–C": [[1.534, 1.546], [1.513, 1.508], [1.513, 1.511], [1.515, 1.514]]}, "angles_free_and_adsorbed_deg": {"at its bonded N": [[106.4, 109.8, 110.3], [104.3, 108.2, 109.1]]}, "largest_move_in_the_slab_but_for_H_ang": {"Mo": 0.19}, "shortest_distance_to_its_periodic_images_ang": 6.36}, "parts_of_the_energy_eV": {"straining_the_slab": 0.23, "straining_the_adsorbate": 0.2, "between_its_periodic_images_without_the_slab": 0.0, "joining_the_two_in_those_shapes": -2.67}, "rVV10's_term_within_the_whole_eV": -0.86, "bader_charges_e": {"net_on_the_adsorbate's_atoms": 0.14, "at_its_closest_bonds_before_and_after": {"adsorbate N (which had bonds to 1 C and 2 H)": [-1.04, -1.13], "surface Mo (which had 1 O among its neighbours)": [0.38, 0.58]}}, "dipole_of_the_free_adsorbate_debye": 0.58, "work_function_clean_and_covered_eV": [5.18, 4.39], "d_band_centre_of_the_clean_site_from_the_fermi_level_eV": {"Mo": -0.36}, "other_relaxed_structures": [{"binding": "Its N is bonded to 1 Mo of the surface.", "closest_bonds": ["adsorbate N (which had bonds to 1 C and 2 H) to surface Mo (which had 1 O among its neighbours), 2.29 Å"], "energy_from_the_same_zero_eV": -2.2}, {"binding": "2 of its O are each bonded to 1 Mo of the surface.", "closest_bonds": ["adsorbate O (which had bonds to 1 C and 1 Si) to surface Mo (which had 1 O among its neighbours), 2.51 Å", "adsorbate O (which had bonds to 1 C and 1 Si) to surface Mo (which had 1 O among its neighbours), 2.55 Å"], "energy_from_the_same_zero_eV": -1.81}], "structure": {"about": "In Å, from the slab's nearest atom, with z along the outward normal.", "cell_ang": [[13.704, 0.0, 0.0], [-5.41, 13.261, 0.0], [0.0, 0.0, 32.0]], "adsorbate": ["N 0.22 0.54 2.21", "C 1.38 -0.02 2.97", "C 1.07 -0.37 4.42", "C 0.12 -1.58 4.55", "Si -1.65 -1.20 4.94", "O -1.89 -0.66 6.46", "C -2.29 -1.45 7.57", "C -1.23 -2.45 7.98", "O -2.04 0.02 3.92", "C -3.34 0.64 3.90", "C -3.20 2.08 3.51", "O -2.63 -2.50 4.78", "C -2.70 -3.33 3.62", "C -1.97 -4.63 3.84", "H -0.65 0.16 2.60", "H 0.17 1.54 2.40", "H 1.71 -0.93 2.46", "H 2.19 0.71 2.90", "H 2.03 -0.60 4.89", "H 0.68 0.51 4.94", "H 0.47 -2.24 5.36", "H 0.18 -2.19 3.64", "H -2.49 -0.75 8.38", "H -3.23 -1.97 7.33", "H -0.29 -1.95 8.18", "H -1.08 -3.20 7.19", "H -1.54 -2.99 8.88", "H -3.80 0.55 4.89", "H -3.97 0.10 3.18", "H -2.71 2.17 2.53", "H -2.59 2.63 4.23", "H -4.17 2.56 3.43", "H -3.76 -3.51 3.41", "H -2.29 -2.80 2.75", "H -0.90 -4.46 3.98", "H -2.11 -5.30 2.99", "H -2.35 -5.13 4.73"], "nearest_atoms_of_the_slab": ["Mo 0.00 0.00 0.00", "O 2.23 -2.72 1.00", "O 0.78 3.40 1.02", "O -0.31 -1.79 1.06", "O -2.82 -0.67 1.01", "O -5.33 0.36 1.01", "O -1.37 -6.79 1.01", "O -3.89 -5.76 1.01", "O 3.31 2.39 1.01", "Mo 2.55 -1.10 -0.20", "O -1.74 4.44 1.01", "Mo -1.93 -2.13 -0.12", "Mo 1.68 1.97 -0.14", "Mo -2.48 0.95 -0.18", "Mo -0.86 2.99 -0.13", "Mo -3.40 3.99 -0.11", "Mo -1.05 -5.18 -0.19", "Mo -3.57 -4.15 -0.18", "Mo -4.46 -1.12 -0.11", "Mo -5.03 1.97 -0.18", "Mo 0.58 -3.15 -0.13", "Mo 4.19 0.92 -0.11", "Mo -3.03 -7.24 -0.11", "O -4.25 5.46 1.01", "O -6.41 -4.74 1.01"]}}, "as_the_other_functionals_relaxed_it": {"rev-vdW-DF2": {"lattice_longer_by_percent": 0.1, "bond_from_its_N_to_Mo_ang": 2.29}, "vdW-DF2": {"lattice_longer_by_percent": 2.7, "bond_from_its_N_to_Mo_ang": 2.37}}, "orbital_levels_from_the_vacuum_eV": {"about": "An empty level within 1.2 eV of the vacuum is left out.", "r²SCAN+rVV10": {"free_adsorbate": {"highest_filled": -5.63}}}, "runs_below": "They are those on the slab with its adsorbate, and any that ran out of memory. The references' had like inputs, and are left out with their warnings. The first steps were stopped after six on purpose, which the DFT code can call a failure.", "run_times": ["relaxations with a learned potential, and not DFT (154 atoms): 58 s on one shared H100.", "search for poses with the learned potential PET-MAD-S 1.6.0 and D3 (154 atoms): 1,951 s on 16 vCPUs (AMD EPYC).", "r²SCAN+rVV10 first steps from several poses in the DFT code, 3 runs (154 atoms): 810 to 1,801 s each on 16 vCPUs (AMD EPYC).", "r²SCAN+rVV10 relaxation, 5 runs (154 atoms): 691 to 2,188 s each on 16 vCPUs (AMD EPYC).", "r²SCAN+rVV10 single point, 5 runs (154 atoms): 384 to 800 s each on 32 vCPUs (AMD EPYC).", "rev-vdW-DF2 relaxation (154 atoms): 537 s on 16 vCPUs (AMD EPYC).", "rev-vdW-DF2 single point (154 atoms): 123 s on 32 vCPUs (AMD EPYC).", "vdW-DF2 relaxation (154 atoms): 996 s on 16 vCPUs (AMD EPYC).", "vdW-DF2 single point (154 atoms): 155 s on 32 vCPUs (AMD EPYC)."]}